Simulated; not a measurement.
{"material": "HfO2 with Ti on 12.5% of the cation sites, as a (111) film at +2% biaxial strain", "series": ["HfO2 with n Ti on cation sites, in a cell of 32 formula units, as a (111) film at +2% strain: the number n changes", "Fluorite oxides with 4 Ti on cation sites, in a cell of 32 formula units, as a (111) film at +2% strain: the host changes", "HfO2 with 4 X on cation sites, in a cell of 32 formula units, as a (111) film at +2% strain: the element X changes", "HfO2 with 4 Ti on cation sites, in a cell of 32 formula units, as a (111) film: the strain changes"], "method": "Plane-wave PAW DFT in our DFT code, with static nuclei, in a neutral periodic cell of 32 formula units, Hf28Ti4O64. Structures were searched with the learned potential PET-MAD, which also proposed the steps, and relaxed on r²SCAN+rVV10's forces at the k-point (¼, ¼, ¼). Values in r²SCAN, PBEsol and LDA are each relaxed again in that functional, on its own lattice, and HSE06's are single points on the r²SCAN+rVV10 structures. Energies, gaps and charges are taken on four k-points that include Γ, after a search for lower electronic states, which also tries spin in the main method, and in the others if the gap is narrow. A gap is between the last filled and the first empty level there, a defect's included. The smooth cutoff is centred at 570 eV, or 510 eV in HSE06. The film is a bulk cell with no surfaces, whose plane is held at this strain from the same composition's stress-free polar phase (positive is tensile). It can stretch and shear out of that plane. The polar phase's long axis is a, its polar and spacer layers alternate along b, and its polar axis is c. Space groups are those of the pure oxides. The starting state was tested for a plateau by relaxing its atoms further, towards 0.001 eV/Å, and then its cell if they moved, and any fall of over 0.5 meV per formula unit was kept. The reversed states and any minimum on a route weren't tested so. The cations are in one fixed quasi-random arrangement. Coordinations are Hoppe's effective ones, with their weighted bond lengths. The dopants' and vacancies' sites aren't searched again in the reversed state, so it can differ in energy. Uniform reversal is a climbing elastic band on which the rows of anions along c are held in step, as is the ions' net shift along a and b. The atoms are otherwise free. A barrier is its top over the starting state. That top wasn't tested for a second unstable direction, so a lower way may lie beside it. The polarisation is half the charge that a reversal moves along c, by Berry phases. Those phases, and the images' and the reversed state's energies, are at (¼, ¼, ¼). The steepest slope is the field along c at which the band's own path would run downhill throughout. Nothing is relaxed in a field, so it only estimates the intrinsic coercive field. Real films switch by nuclei and moving walls, at lower fields. The free path holds no atoms, and its barrier depends on the cell's size. It was searched with PET-MAD, on which its way between the saddles rests. The other methods have only the saddle that is highest in the main one.", "known_errors": ["The checks against measurements give mean differences, for r²SCAN+rVV10 unless another method is named. Our marks were set beforehand. A value's is in brackets, and changes between compositions or stresses have to be within 50% of their size, with 80% going the right way.", "The polarisation by the tetragonal route, against spontaneous ones inferred from Y-doped HfO2 films: 12% off on 3 values (mark 20%). This met our marks.", "That polarisation, against √3 times the remanent one of (111) HfO2 films with Ce, Y or Zr: 2.1 times as large on 5 values (mark 20%); the changes are 46% off; 2 of 2 go the right way. This missed our marks. A remanent value counts only the part of a film that is polar and switches.", "The steepest slope of a uniform reversal's energy against its polarisation, on the route where it's least, against the coercive fields along c of (111) HfO2 films with Ce, Y or Zr: 7.7 times as large on 5 values (mark 50%). This missed our marks. Films switch by nuclei and moving walls.", "Barriers have no measured values. Other dopants weren't checked, nor the effects of vacancies or strain.", "VASP's r²SCAN+rVV10 differs by 4% on 22 barriers (of 74 meV per formula unit on average).", "In undoped crystals, on 24 barriers (of 106 meV per formula unit on average), the differences from the RPA are 5% for r²SCAN+rVV10, 7% for r²SCAN, 5% for PBEsol, 9% for LDA and 12% for HSE06.", "The free path is searched twice, the second time harder, and the lower sound one is kept. ", "Our DFT code warns that the Berry phases' mesh is coarse, but 2×2×4 k-points changed 15 polarisations by 0.3% at most.", "Another quasi-random arrangement of the dopants changed 48 uniform barriers by 11% on average, and 37 meV per formula unit at most."], "doubts": ["Some of these results are doubtful; see the notes after them."], "starting_state": {"r²SCAN+rVV10": {"a_b_c_A": [5.292, 5.008, 5.048], "angles_deg": [91.6, 91.0, 91.0], "volume_per_cation_site_A3": 33.42, "by_element": {"Ti": {"coordination": 5.5, "bond_A": 1.983, "bader_charge_e": 2.36}, "Hf": {"coordination": 6.5, "bond_A": 2.127, "bader_charge_e": 2.73}, "O": {"coordination": 3.2, "bond_A": 2.106, "bader_charge_e": -1.34}}, "mean_anion_shifts_from_fluorite_A": {"tetragonal_along_a": 0.391, "polar_along_c": 0.225, "antipolar_along_c": 0.266}, "mean_stress_in_the_plane_GPa": 4.7}, "gap_eV": {"r²SCAN+rVV10": 3.35, "HSE06": 4.63}}, "uniform_reversal": {"by the tetragonal structure": {"motion": "The threefold oxygens go back through their fluorite sites, and the same layers end polar.", "barrier_meV_per_formula_unit": {"r²SCAN+rVV10": 54.8, "r²SCAN": 49.0, "PBEsol": 50.4, "LDA": 59.4, "HSE06": 52.9}, "polarisation_uC_per_cm2": {"r²SCAN+rVV10": 44.4, "r²SCAN": 38.6, "PBEsol": 45.2, "LDA": 51.3}, "reversed_state's_energy_meV_per_formula_unit": {"r²SCAN+rVV10": 9.6, "r²SCAN": 14.2, "PBEsol": 8.2, "LDA": 5.6}, "no_field": "In r²SCAN+rVV10, r²SCAN, PBEsol and LDA the band takes another way, or is too irregular for one.", "r²SCAN+rVV10": {"tetragonal_minimum": "a distorted one, in which only 29% of the Hf and Zr that could have eight bonds keep them", "polarisation_normal_to_the_film_uC_per_cm2": 25.4, "anions'_mean_travel_against_the_cations_A": 0.481, "effective_charge_of_an_anion_over_that_travel_e": -1.92, "images": {"charge_switched_uC_per_cm2": [0.0, 8.2, 16.4, 24.1, 30.8, 41.4, 48.0, 47.9, 51.8, 60.6, 70.1, 80.0, 88.7], "energy_meV_per_formula_unit": [0.0, 6.7, 20.4, 31.3, 34.7, 26.2, 18.9, 29.9, 47.1, 54.9, 46.5, 23.7, 9.6], "largest_force_left_eV_per_A": 0.07}}, "top": {"r²SCAN+rVV10": {"a_b_c_A": [5.258, 5.061, 5.026], "angles_deg": [91.2, 91.7, 90.8], "volume_per_cation_site_A3": 33.42, "by_element": {"Ti": {"coordination": 4.7, "bond_A": 1.931, "bader_charge_e": 2.34}, "Hf": {"coordination": 6.2, "bond_A": 2.112, "bader_charge_e": 2.73}, "O": {"coordination": 3.0, "bond_A": 2.086, "bader_charge_e": -1.34}}, "mean_anion_shifts_from_fluorite_A": {"tetragonal_along_a": 0.367, "polar_along_c": -0.106, "antipolar_along_c": -0.125}, "mean_stress_in_the_plane_GPa": 2.0}, "gap_eV": {"r²SCAN+rVV10": 3.42, "HSE06": 4.69}}}, "with the layers changing roles": {"motion": "The spacer layers turn polar as the polar ones turn into spacers. Halfway is the Pbcn structure, or the tetragonal one where the antipolar shift vanishes.", "barrier_meV_per_formula_unit": {"r²SCAN+rVV10": 28.4, "PBEsol": 29.8, "LDA": 63.4, "HSE06": 4.4}, "HSE06_along_the_band": {"about": "The r²SCAN+rVV10 top is image 4, where the start is 0. HSE06 was run on each inner image whose r²SCAN+rVV10 energy over the start is positive and exceeds 80% of HSE06's at that top, and its highest counts as its top. Its own path wasn't relaxed.", "energy_by_image_meV_per_formula_unit": {"1": -0.6, "2": 3.8, "3": 4.4, "4": 0.8, "5": -14.3, "6": -21.3, "7": -13.7, "8": -2.8, "9": 1.6, "10": 0.6, "11": -2.2}}, "polarisation_uC_per_cm2": {"r²SCAN+rVV10": 41.6, "r²SCAN": 33.9, "PBEsol": 42.5, "LDA": 49.0}, "steepest_slope_as_a_field_there_and_back_MV_per_cm": {"r²SCAN+rVV10": [7.9, 7.5], "r²SCAN": [6.7, 7.4], "PBEsol": [8.7, 7.9], "LDA": [12.8, 12.5]}, "reversed_state's_energy_meV_per_formula_unit": {"r²SCAN+rVV10": -1.9, "r²SCAN": -1.2, "PBEsol": -2.1, "LDA": -1.3}, "antipolar_shift_near_halfway_A": {"r²SCAN+rVV10": 0.35, "r²SCAN": 0.36, "PBEsol": 0.34, "LDA": 0.33}, "r²SCAN+rVV10": {"polarisation_normal_to_the_film_uC_per_cm2": 23.8, "anions'_mean_travel_against_the_cations_A": 0.455, "effective_charge_of_an_anion_over_that_travel_e": -1.91, "images": {"charge_switched_uC_per_cm2": [0.0, 7.4, 15.0, 21.8, 26.6, 36.2, 43.1, 48.4, 55.7, 61.5, 68.8, 76.3, 83.1], "energy_meV_per_formula_unit": [0.0, 6.2, 18.5, 26.7, 28.5, 22.6, 19.6, 22.8, 23.9, 14.5, 3.3, -1.9], "largest_force_left_eV_per_A": 0.04}}, "top": {"r²SCAN+rVV10": {"a_b_c_A": [5.44, 4.971, 5.1], "angles_deg": [91.4, 88.8, 89.7], "volume_per_cation_site_A3": 34.46, "by_element": {"Ti": {"coordination": 5.6, "bond_A": 1.964, "bader_charge_e": 2.38}, "Hf": {"coordination": 5.8, "bond_A": 2.089, "bader_charge_e": 2.74}, "O": {"coordination": 2.9, "bond_A": 2.07, "bader_charge_e": -1.35}}, "mean_anion_shifts_from_fluorite_A": {"tetragonal_along_a": 0.476, "polar_along_c": 0.086, "antipolar_along_c": 0.303}, "mean_stress_in_the_plane_GPa": 1.3}, "gap_eV": {"r²SCAN+rVV10": 3.72, "HSE06": 5.0}}}, "across the cation planes": {"motion": "The threefold oxygens go on through a plane of cations, by the Pbcm structure. That moves charge the opposite way to the other two routes.", "barrier_meV_per_formula_unit": {"r²SCAN+rVV10": 160.7, "PBEsol": 157.4, "LDA": 151.1, "HSE06": 192.4}, "polarisation_uC_per_cm2": {"r²SCAN+rVV10": 79.1, "PBEsol": 78.3, "LDA": 72.9}, "steepest_slope_as_a_field_there_and_back_MV_per_cm": {"r²SCAN+rVV10": [15.0, 16.1], "PBEsol": [15.3, 16.6], "LDA": [16.3, 18.1]}, "reversed_state's_energy_meV_per_formula_unit": {"r²SCAN+rVV10": 6.1, "PBEsol": 5.6, "LDA": 3.7}, "r²SCAN+rVV10": {"polarisation_normal_to_the_film_uC_per_cm2": 45.2, "anions'_mean_travel_against_the_cations_A": 0.803, "effective_charge_of_an_anion_over_that_travel_e": -2.05, "images": {"charge_switched_uC_per_cm2": [0.0, 10.6, 23.8, 39.6, 58.8, 80.4, 101.3, 119.3, 134.6, 147.7, 158.2], "energy_meV_per_formula_unit": [0.0, 9.2, 41.5, 90.4, 139.3, 160.3, 141.8, 96.1, 45.4, 13.9, 6.1], "largest_force_left_eV_per_A": 0.04}}, "top": {"r²SCAN+rVV10": {"a_b_c_A": [5.283, 4.959, 5.007], "angles_deg": [92.6, 91.6, 91.7], "volume_per_cation_site_A3": 32.74, "by_element": {"Ti": {"coordination": 5.4, "bond_A": 1.981, "bader_charge_e": 2.33}, "Hf": {"coordination": 6.3, "bond_A": 2.129, "bader_charge_e": 2.72}, "O": {"coordination": 3.0, "bond_A": 2.095, "bader_charge_e": -1.34}}, "mean_anion_shifts_from_fluorite_A": {"tetragonal_along_a": 0.354, "polar_along_c": 0.627, "antipolar_along_c": 0.628}, "mean_stress_in_the_plane_GPa": 8.2}, "gap_eV": {"r²SCAN+rVV10": 3.29, "HSE06": 4.47}}}}, "easiest_uniform_route": {"r²SCAN+rVV10": "with the layers changing roles", "PBEsol": "with the layers changing roles", "LDA": "by the tetragonal structure", "HSE06": "with the layers changing roles"}, "lowest_free_path_found": {"search": "PET-MAD relaxed 14 paths, towards 3 reversed states. The one that was kept, by its r²SCAN+rVV10 top, began as the route with the layers changing roles, taken as a moving front. It has 2 high summits in PET-MAD, of which r²SCAN+rVV10 refined 1.", "barrier_meV_per_formula_unit": {"r²SCAN+rVV10": 23.8, "r²SCAN": 6.8, "PBEsol": 24.8}, "r²SCAN+rVV10": {"barrier_eV_per_cell": 0.76, "barrier_over_the_lowest_uniform_one": 0.84, "rows_of_oxygen_at_the_top": {"under a fifth of the way": 5, "on their way": 11, "over four fifths of the way": 0}}, "top": {"r²SCAN+rVV10": {"a_b_c_A": [5.438, 4.962, 5.11], "angles_deg": [91.4, 88.7, 89.8], "volume_per_cation_site_A3": 34.46, "by_element": {"Ti": {"coordination": 5.5, "bond_A": 1.955, "bader_charge_e": 2.37}, "Hf": {"coordination": 5.9, "bond_A": 2.092, "bader_charge_e": 2.74}, "O": {"coordination": 2.9, "bond_A": 2.071, "bader_charge_e": -1.34}}, "mean_anion_shifts_from_fluorite_A": {"tetragonal_along_a": 0.475, "polar_along_c": 0.07, "antipolar_along_c": 0.298}, "mean_stress_in_the_plane_GPa": 1.6}, "gap_eV": {"r²SCAN+rVV10": 3.77, "HSE06": 5.07}}}, "changes": {"from": "HfO2 with Ti on 12.5% of the cation sites, as a (111) film at 0% biaxial strain", "the barrier to uniform reversal by the tetragonal structure, in meV per formula unit": {"r²SCAN+rVV10": -10.8, "r²SCAN": -5.8, "PBEsol": -11.9, "LDA": -12.8, "HSE06": 2.5, "methods_agree_on_the_sign": "no"}, "the barrier to uniform reversal with the layers changing roles, in meV per formula unit": {"r²SCAN+rVV10": -31.3, "PBEsol": -27.4, "HSE06": -17.8, "methods_agree_on_the_sign": "yes"}, "the barrier to uniform reversal across the cation planes, in meV per formula unit": {"r²SCAN+rVV10": 23.5, "PBEsol": 20.7, "LDA": 16.8, "HSE06": 32.0, "methods_agree_on_the_sign": "yes among these, but there is no value in r²SCAN"}, "the barrier on the lowest free path found, in meV per formula unit": {"r²SCAN+rVV10": -24.3, "r²SCAN": -19.2, "PBEsol": -21.2, "methods_agree_on_the_sign": "yes among these, but there is no value in LDA", "note": "In the other case the free path's top may not be its true saddle, and HSE06's point may lie under its own top."}, "the polarisation that reverses by the tetragonal structure, in μC/cm²": {"r²SCAN+rVV10": -10.1, "r²SCAN": -12.3, "PBEsol": -9.9, "LDA": -7.3, "methods_agree_on_the_sign": "yes"}, "the polarisation that reverses across the cation planes, in μC/cm²": {"r²SCAN+rVV10": 9.4, "PBEsol": 9.2, "LDA": 5.3, "methods_agree_on_the_sign": "yes among these, but there is no value in r²SCAN"}}, "r²SCAN+rVV10_structure_at_the_top_with_the_layers_changing_roles": {"cell_A": [[10.878, -0.216, -0.038], [0.245, 9.938, -0.038], [0.245, -0.216, 10.195]], "fractional_positions": {"Ti": "0.0318 0.9989 0.0105; 0.2168 0.5058 0.2649; 0.5311 0.5007 0.5197; 0.4684 0.7487 0.7578", "Hf": "0.0257 0.0014 0.5073; 0.9831 0.2377 0.2494; 0.9767 0.2384 0.7543; 0.0253 0.4989 0.0125; 0.0184 0.4989 0.5080; 0.9839 0.7451 0.2535; 0.9795 0.7510 0.7624; 0.2325 0.0094 0.2542; 0.2278 0.0070 0.7591; 0.2758 0.2601 0.0217; 0.2662 0.2514 0.5125; 0.2224 0.5044 0.7564; 0.2706 0.7449 0.0073; 0.2732 0.7449 0.5051; 0.5179 0.0007 0.0150; 0.5187 0.9958 0.5112; 0.4816 0.2587 0.2699; 0.4750 0.2443 0.7551; 0.5297 0.5063 0.9994; 0.4801 0.7357 0.2520; 0.7232 0.0039 0.2580; 0.7194 0.0053 0.7602; 0.7709 0.2517 0.0094; 0.7707 0.2425 0.5070; 0.7246 0.5023 0.2614; 0.7328 0.5112 0.7510; 0.7720 0.7550 0.0167; 0.7766 0.7504 0.5116", "O": "0.1564 0.1334 0.1167; 0.0958 0.1295 0.3684; 0.1485 0.1346 0.6228; 0.0761 0.1109 0.8669; 0.0808 0.3929 0.1722; 0.1809 0.4005 0.4186; 0.0748 0.3916 0.6687; 0.1792 0.3951 0.9213; 0.1595 0.6270 0.1236; 0.0865 0.6213 0.3649; 0.1590 0.6260 0.6126; 0.0908 0.6296 0.8709; 0.0797 0.8976 0.1672; 0.1826 0.8953 0.4168; 0.0785 0.8928 0.6681; 0.1809 0.8980 0.9233; 0.4088 0.1343 0.1217; 0.3423 0.1319 0.3669; 0.3956 0.1128 0.6195; 0.3318 0.1325 0.8699; 0.3254 0.3735 0.1886; 0.4328 0.3643 0.4403; 0.3240 0.3533 0.6777; 0.4293 0.3578 0.9250; 0.4127 0.6306 0.0970; 0.3264 0.6269 0.3430; 0.4210 0.6235 0.6026; 0.3387 0.6301 0.8512; 0.3342 0.8639 0.1629; 0.4274 0.8501 0.4181; 0.3259 0.8498 0.6734; 0.4293 0.8546 0.9115; 0.6598 0.1257 0.1138; 0.5885 0.1237 0.3684; 0.6465 0.1287 0.6186; 0.5786 0.1216 0.8667; 0.5794 0.3920 0.1629; 0.6748 0.3858 0.4168; 0.5745 0.3972 0.6721; 0.6842 0.4021 0.9173; 0.6553 0.6335 0.1215; 0.5777 0.6100 0.3676; 0.6677 0.6143 0.5995; 0.5838 0.6340 0.8505; 0.5778 0.8903 0.1713; 0.6777 0.8933 0.4244; 0.5699 0.8793 0.6731; 0.6801 0.9006 0.9274; 0.9153 0.1158 0.1002; 0.8445 0.1194 0.3590; 0.9005 0.1154 0.6117; 0.8270 0.1365 0.8540; 0.8314 0.3542 0.1736; 0.9289 0.3481 0.4197; 0.8278 0.3557 0.6665; 0.9302 0.3550 0.9208; 0.9073 0.6231 0.1131; 0.8408 0.6216 0.3651; 0.9085 0.6221 0.6215; 0.8379 0.6357 0.8656; 0.8292 0.8550 0.1810; 0.9324 0.8508 0.4240; 0.8263 0.8567 0.6783; 0.9341 0.8676 0.9317"}}, "notes_on_the_results": {"doubts": ["In r²SCAN, the reversed state of the route across the cation planes distorted past our own limits for counting it as that phase, or changed its variant. It ended 0.32 Å rms from the pure polar phase, with 7 atoms over 0.7 Å from its sites, and 37% of the way to the monoclinic phase.", "In LDA no saddle was found near the free path's top, so it has no value there.", "The structure found as the free path's top lies no higher than an end of its path in HSE06 (-3.8 meV per formula unit), so it's no top there, and isn't given as a barrier.", "The free path's top lies at 0.34 eV a cell in PET-MAD and 0.76 in r²SCAN+rVV10, where an atom has moved 0.18 Å from the path. So the search is a poor guide here, and it wasn't tested that this saddle still joins the two states."]}, "run_times": ["tighter r²SCAN+rVV10 relaxations of the phases in our DFT code, 6 runs (96 atoms): 61 to 169 s each on 8 vCPUs (AMD EPYC 9755, Intel Xeon, Intel Xeon 6975P-C).", "one route's r²SCAN+rVV10 relaxations and elastic bands in our DFT code, with starts and steps from PET-MAD, 4 runs (96 atoms): 832 to 1,295 s each on 8 vCPUs (AMD EPYC 9755).", "a search for paths with PET-MAD, and its r²SCAN+rVV10 saddles in our DFT code, 2 runs (96 atoms): 759 to 1,298 s each on 16 vCPUs (AMD EPYC 9755).", "r²SCAN+rVV10 single points in our DFT code, with a search for lower electronic states and Bader charges (96 atoms): 3,222 s on 8 vCPUs (AMD EPYC 9755).", "the phases, bands and saddle relaxed again in r²SCAN, in our DFT code, with steps from PET-MAD (96 atoms): 2,325 s on 8 vCPUs (AMD EPYC 9755).", "tighter r²SCAN relaxations of the phases in our DFT code (96 atoms): 257 s on 8 vCPUs (AMD EPYC 9755).", "r²SCAN single points in our DFT code, with a search for lower electronic states (96 atoms): 1,022 s on 8 vCPUs (AMD EPYC 9755).", "the phases, bands and saddle relaxed again in PBEsol, in our DFT code, with steps from PET-MAD (96 atoms): 2,125 s on 8 vCPUs (AMD EPYC 9755).", "tighter PBEsol relaxations of the phases in our DFT code (96 atoms): 313 s on 8 vCPUs (AMD EPYC 9755).", "PBEsol single points in our DFT code, with a search for lower electronic states (96 atoms): 209 s on 8 vCPUs (AMD EPYC 9755).", "the phases, bands and saddle relaxed again in LDA, in our DFT code, with steps from PET-MAD (96 atoms): 2,239 s on 8 vCPUs (AMD EPYC 9755).", "tighter LDA relaxations of the phases in our DFT code (96 atoms): 195 s on 8 vCPUs (AMD EPYC 9755).", "LDA single points in our DFT code, with a search for lower electronic states (96 atoms): 146 s on 8 vCPUs (AMD EPYC 9755).", "HSE06 single points in our DFT code, with a search for lower electronic states, 2 runs (96 atoms): 78 to 98 s each on one H100.", "r²SCAN+rVV10 single points in our DFT code, with a search for lower electronic states and Berry phases (96 atoms): 2,824 s on 8 vCPUs (AMD EPYC 9755).", "r²SCAN single points in our DFT code, with a search for lower electronic states and Berry phases (96 atoms): 2,369 s on 8 vCPUs (AMD EPYC 9755).", "PBEsol single points in our DFT code, with a search for lower electronic states and Berry phases (96 atoms): 702 s on 8 vCPUs (AMD EPYC 9755).", "LDA single points in our DFT code, with a search for lower electronic states and Berry phases (96 atoms): 608 s on 8 vCPUs (AMD EPYC 9755)."]}